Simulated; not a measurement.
{"material": "amorphous SiO₂/largely crystalline HfO₂ with an oxide layer of 75% Be and 25% Ga", "family": "dipole layers between amorphous silica and largely crystalline hafnia", "design": {"dopant": "Ga", "codopant": "Be", "share": 75}, "added_cations_1e14_per_cm2": {"Be": 5.44, "Ga": 1.81}, "method": "Learned potentials made this structure. NEP89 quenched the two films, and PET-MAD relaxed them, and then, with every mass set to 25 u, melted the middle of the stack at 5000 K, held it at 3200 K for 4.5 ps, cooled it to 1400 K in 9 ps and then to 100 K, and relaxed it. r²SCAN at 500 eV (PAW, Γ point, dipole correction) then relaxed it for up to 12 steps, towards 0.12 eV/Å. Atoms tagged 0 stayed where the potentials put them, and those tagged 2 moved as one body. The undoped stacks' and crystalline oxides' values were calculated beforehand in the DFT code, with the same PAW files. A threshold shift is the vacuum step of a blank, which is the same stack with a layer of HfO₂, less this stack's.", "check_against_measurements": "This method missed its check: for six elements, differences between mean shifts were 0.32 V off, where 0.25 was allowed and predicting no change gives 0.44. That supports a large change's direction, and not its size. The other quantities are unchecked. No measured shift was compared for Be. No measured shift was compared for Ga.", "limits": "There is no silicon channel, gate metal or fixed charge, and the layer was put at the interface by hand. The potentials have no explicit long-range electrostatics. PET-MAD's energies favour large dipoles more than r²SCAN's do, so it probably exaggerates differences between layers. The slab's free faces can set its gap. The melt's height is fixed by an assumed volume for each oxide, which the added thickness mostly repeats.", "note": "This is one small glass. Its step scatters from glass to glass by 0.6 to 1.2 V, depending on the layer, so only the mean of many is a prediction. A state's shares are as the DFT code divides it among the atoms, and another division would give other shares.", "zero_of_the_shifts": "The blank only adds HfO₂ to HfO₂, which should shift nothing, yet its vacuum step lies 0.26 ± 0.05 V from that of the stack with no layer, for an unknown cause. So the zero of these shifts is unsure by about that much, and those from the blank were mostly more negative than the measured ones.", "threshold_shift_of_all_cells_V": {"mean": 0.144, "standard_error": 0.078, "cells": 127, "mean_from_the_stack_with_no_layer": 0.412}, "r2SCAN": {"vacuum_step_hafnia_less_silica_eV": -1.749, "slab_gap_eV": 4.429, "highest_filled_state_shares": {"O": 0.96, "Si": 0.0, "Hf": 0.04, "Be": 0.0, "Ga": 0.0}, "lowest_empty_state_shares": {"O": 0.37, "Si": 0.0, "Hf": 0.62, "Be": 0.0, "Ga": 0.0}, "threshold_shift_V": 0.123, "largest_force_left_eV_per_angstrom": 0.632, "dopants": {"Be": {"effective_coordination_number": 3.41, "oxygen_bond_angstrom": 1.603, "share_of_its_oxygens_on_Si": 0.61, "share_of_its_oxygens_on_Hf": 0.61}, "Ga": {"effective_coordination_number": 3.83, "oxygen_bond_angstrom": 1.849, "share_of_its_oxygens_on_Si": 0.62, "share_of_its_oxygens_on_Hf": 0.5}}, "Si_O_Si_bridges": 38, "oxygens_on_one_Si": 20, "O_O_bonds": 0}, "structure_from_the_learned_potentials": {"cell_angstrom": [10.5, 10.5, 28.0], "elements": "O O O Si O Si Si Si O O O O O O Si O Si Si O O O O O O Si O Si O O Si Si Si O Si O O O Si Si O O O O O O O O Si O O O Si O Si O O O O O O Si O Si O Si O Si O Si O Si O O O O O O O Hf O O O O O O Hf Hf Hf O Hf O Hf O O Hf O O O O O O O O O O Hf O O Hf O O O O Hf O Hf Hf O O O O Hf O Hf O O Hf O O O Hf Hf O O Hf Hf Hf Hf O Hf Hf O O Hf O O Be O Be O Ga O O Ga Be O Be O Be O Be", "tags": "10100011111111100111100011000101010111110011101110101110000000100111000011211211212212221111122212121121122211221111222221211221111121222221222111111111111111111", "positions_angstrom": [[3.152, 9.391, 10.498], [4.009, 0.845, 5.844], [5.671, 4.24, 18.974], [4.506, 9.771, 5.959], [3.148, 3.468, 6.312], [2.521, 4.906, 6.908], [3.159, 5.478, 9.871], [9.342, 2.925, 9.335], [3.834, 10.288, 12.929], [10.038, 6.971, 14.56], [9.706, 0.75, 12.015], [8.639, 8.668, 12.615], [2.444, 6.923, 9.877], [1.123, 1.122, 14.667], [4.507, 0.858, 14.038], [4.399, 2.02, 8.204], [7.486, 9.611, 6.151], [5.159, 1.318, 9.469], [2.467, 6.518, 15.316], [4.164, 1.35, 10.76], [6.839, 7.202, 11.245], [7.993, 0.663, 6.009], [10.472, 0.589, 6.394], [8.596, 8.468, 5.736], [3.223, 0.228, 11.392], [6.791, 5.056, 9.653], [9.773, 7.464, 6.292], [3.448, 8.718, 5.248], [9.188, 4.302, 8.422], [2.978, 5.11, 14.644], [3.411, 1.947, 6.907], [6.877, 3.657, 10.499], [0.634, 7.739, 5.403], [0.401, 1.681, 11.514], [2.069, 1.305, 7.565], [2.125, 9.044, 14.993], [2.49, 7.917, 12.483], [8.423, 7.628, 11.353], [2.197, 8.114, 10.921], [8.444, 3.273, 10.634], [2.666, 6.396, 6.2], [0.243, 10.16, 8.789], [8.763, 8.405, 9.96], [2.359, 4.396, 10.727], [1.746, 0.781, 11.572], [9.349, 5.873, 6.219], [5.755, 10.281, 9.539], [0.859, 10.1, 15.127], [0.639, 8.413, 10.557], [8.902, 1.745, 8.288], [6.327, 2.379, 9.698], [9.834, 4.478, 6.933], [4.572, 5.803, 10.631], [6.942, 1.715, 15.313], [0.2, 2.376, 10.046], [1.863, 9.152, 7.088], [10.144, 7.732, 7.869], [6.03, 9.548, 5.378], [9.42, 3.087, 6.128], [0.948, 4.583, 7.082], [9.185, 1.55, 6.687], [3.348, 5.159, 8.265], [5.982, 6.377, 10.113], [7.209, 9.273, 7.713], [2.166, 7.961, 5.974], [0.747, 2.94, 12.531], [10.215, 8.666, 9.238], [6.174, 3.822, 11.898], [1.078, 0.036, 7.449], [4.611, 9.432, 7.557], [5.838, 8.989, 8.511], [5.655, 7.423, 8.9], [8.176, 7.949, 18.022], [7.419, 5.557, 13.771], [1.59, 4.33, 22.7], [6.877, 3.231, 14.689], [8.092, 0.339, 18.342], [4.029, 0.821, 22.75], [9.47, 1.361, 17.338], [5.1, 6.564, 16.587], [1.626, 2.583, 20.743], [8.455, 1.294, 15.601], [1.589, 0.83, 22.696], [6.842, 7.824, 22.7], [0.426, 0.976, 19.013], [5.467, 4.324, 21.226], [0.219, 4.326, 21.224], [8.135, 6.073, 22.324], [0.317, 6.38, 16.838], [6.755, 2.531, 18.643], [2.942, 9.666, 17.63], [1.357, 6.082, 18.592], [7.788, 7.957, 15.134], [4.032, 4.323, 22.75], [5.467, 0.822, 21.227], [9.28, 0.826, 22.752], [0.354, 4.411, 19.12], [1.628, 9.574, 20.742], [6.143, 0.75, 14.266], [9.283, 4.325, 22.75], [10.075, 9.599, 14.238], [0.498, 7.913, 19.085], [9.598, 2.578, 20.934], [3.872, 0.48, 15.455], [0.319, 10.068, 16.721], [8.133, 9.572, 22.326], [9.603, 9.578, 20.936], [4.35, 2.572, 20.937], [6.837, 9.27, 18.586], [6.06, 1.857, 16.729], [6.877, 6.075, 20.741], [9.601, 6.075, 20.931], [3.005, 7.147, 17.982], [3.694, 8.209, 16.305], [5.522, 7.667, 19.162], [0.882, 3.092, 14.721], [8.132, 2.575, 22.327], [4.352, 9.572, 20.934], [6.878, 9.569, 20.743], [6.842, 4.327, 22.697], [1.591, 7.823, 22.694], [4.425, 0.627, 17.354], [1.628, 6.071, 20.738], [8.827, 6.894, 16.55], [0.547, 2.666, 16.82], [4.352, 6.072, 20.934], [0.216, 0.828, 21.227], [5.649, 0.76, 19.085], [3.183, 1.756, 18.305], [8.484, 2.964, 17.976], [1.256, 9.677, 18.575], [1.69, 2.943, 18.512], [9.283, 7.823, 22.747], [7.593, 5.443, 16.215], [0.219, 7.824, 21.222], [5.47, 7.822, 21.227], [2.883, 6.072, 22.322], [2.882, 2.574, 22.325], [4.032, 7.822, 22.751], [4.659, 5.974, 18.463], [2.883, 9.571, 22.324], [6.875, 2.573, 20.744], [6.839, 0.823, 22.697], [6.157, 6.732, 14.84], [1.924, 4.789, 13.443], [4.184, 2.362, 13.584], [7.905, 4.448, 14.947], [2.532, 3.881, 15.613], [3.261, 8.656, 13.573], [4.599, 8.07, 14.439], [5.457, 3.656, 13.476], [9.331, 6.313, 11.699], [4.588, 5.16, 14.238], [9.278, 5.632, 13.35], [9.098, 8.311, 14.149], [2.893, 4.669, 18.509], [1.752, 4.093, 12.048], [5.433, 9.308, 17.076], [9.51, 10.008, 12.79], [9.57, 4.2, 14.516], [0.892, 6.716, 15.406]]}, "structure_after_r2SCAN": {"cell_angstrom": [10.5, 10.5, 28.0], "elements": "O O O Si O Si Si Si O O O O O O Si O Si Si O O O O O O Si O Si O O Si Si Si O Si O O O Si Si O O O O O O O O Si O O O Si O Si O O O O O O Si O Si O Si O Si O Si O Si O O O O O O O Hf O O O O O O Hf Hf Hf O Hf O Hf O O Hf O O O O O O O O O O Hf O O Hf O O O O Hf O Hf Hf O O O O Hf O Hf O O Hf O O O Hf Hf O O Hf Hf Hf Hf O Hf Hf O O Hf O O Be O Be O Ga O O Ga Be O Be O Be O Be", "tags": "10100011111111100111100011000101010111110011101110101110000000100111000011211211212212221111122212121121122211221111222221211221111121222221222111111111111111111", "positions_angstrom": [[2.912, 9.688, 10.311], [4.009, 0.845, 5.844], [5.171, 4.63, 18.883], [4.506, 9.771, 5.959], [3.148, 3.468, 6.312], [2.521, 4.906, 6.908], [3.1, 5.615, 9.821], [9.317, 2.941, 9.321], [3.776, 10.454, 12.766], [9.667, 7.371, 14.471], [9.6, 0.909, 11.9], [8.372, 8.921, 12.495], [2.636, 7.154, 9.656], [0.718, 1.384, 14.693], [4.198, 1.122, 13.935], [4.399, 2.02, 8.204], [7.486, 9.611, 6.151], [5.172, 1.346, 9.457], [2.179, 6.862, 15.192], [4.127, 1.502, 10.695], [6.697, 7.336, 11.227], [7.993, 0.663, 6.009], [10.472, 0.589, 6.394], [8.596, 8.468, 5.736], [3.087, 0.46, 11.276], [6.797, 5.095, 9.734], [9.773, 7.464, 6.292], [3.448, 8.718, 5.248], [9.188, 4.302, 8.422], [2.624, 5.432, 14.528], [3.411, 1.947, 6.907], [6.865, 3.665, 10.536], [0.634, 7.739, 5.403], [0.297, 1.875, 11.506], [2.069, 1.305, 7.565], [1.302, 9.124, 15.207], [2.668, 8.048, 12.246], [8.27, 7.802, 11.299], [2.211, 8.264, 10.723], [8.434, 3.277, 10.635], [2.666, 6.396, 6.2], [0.243, 10.16, 8.789], [8.701, 8.513, 9.905], [2.13, 4.725, 10.708], [1.686, 1.063, 11.691], [9.349, 5.873, 6.219], [5.73, 10.29, 9.55], [0.271, 10.416, 15.189], [0.61, 8.318, 10.495], [8.902, 1.745, 8.288], [6.34, 2.409, 9.68], [9.834, 4.478, 6.933], [4.517, 5.791, 10.632], [6.504, 2.083, 15.307], [0.218, 2.474, 9.992], [1.863, 9.152, 7.088], [10.144, 7.732, 7.869], [6.03, 9.548, 5.378], [9.42, 3.087, 6.128], [0.948, 4.583, 7.082], [9.185, 1.55, 6.687], [3.348, 5.159, 8.265], [5.927, 6.394, 10.129], [7.209, 9.273, 7.713], [2.166, 7.961, 5.974], [0.503, 3.182, 12.49], [10.174, 8.68, 9.214], [6.152, 3.769, 11.941], [1.078, 0.036, 7.449], [4.611, 9.432, 7.557], [5.838, 8.989, 8.511], [5.655, 7.423, 8.9], [7.729, 8.445, 17.87], [7.14, 5.828, 13.683], [1.052, 4.78, 22.589], [6.475, 3.599, 14.697], [7.489, 0.924, 18.359], [3.49, 1.271, 22.639], [8.987, 1.847, 17.358], [4.751, 6.912, 16.498], [1.087, 3.033, 20.632], [8.003, 1.65, 15.62], [1.05, 1.28, 22.585], [6.303, 8.274, 22.59], [-0.194, 1.407, 18.984], [4.928, 4.774, 21.116], [-0.32, 4.777, 21.114], [7.596, 6.523, 22.214], [-0.013, 6.905, 16.717], [6.257, 2.904, 18.537], [2.514, 9.882, 17.453], [0.918, 6.529, 18.472], [7.393, 8.294, 15.02], [3.493, 4.773, 22.64], [4.928, 1.272, 21.117], [8.741, 1.276, 22.641], [-0.116, 4.839, 18.995], [1.089, 10.025, 20.631], [5.805, 1.067, 14.242], [8.744, 4.775, 22.639], [9.51, 9.986, 14.251], [0.134, 8.395, 18.979], [9.059, 3.028, 20.824], [3.431, 0.684, 15.276], [-0.258, 10.528, 16.762], [7.594, 10.023, 22.215], [9.064, 10.028, 20.826], [3.811, 3.023, 20.826], [6.365, 9.708, 18.471], [5.508, 2.236, 16.641], [6.338, 6.525, 20.63], [9.062, 6.525, 20.82], [2.622, 7.44, 17.83], [3.245, 8.496, 16.114], [5.046, 8.137, 19.057], [0.532, 3.383, 14.682], [7.593, 3.025, 22.216], [3.813, 10.022, 20.823], [6.339, 10.019, 20.632], [6.303, 4.777, 22.586], [1.052, 8.274, 22.583], [3.874, 0.944, 17.24], [1.089, 6.522, 20.627], [8.489, 7.33, 16.471], [0.111, 3.075, 16.762], [3.813, 6.523, 20.823], [-0.323, 1.278, 21.116], [4.999, 1.205, 18.982], [2.288, 1.657, 18.27], [7.94, 3.457, 17.839], [0.896, 10.232, 18.488], [1.26, 3.384, 18.452], [8.744, 8.273, 22.636], [7.279, 5.849, 16.133], [-0.32, 8.274, 21.111], [4.931, 8.272, 21.116], [2.344, 6.522, 22.212], [2.343, 3.024, 22.215], [3.493, 8.272, 22.64], [4.269, 6.401, 18.376], [2.344, 10.021, 22.214], [6.336, 3.023, 20.633], [6.3, 1.274, 22.586], [5.876, 6.971, 14.783], [1.53, 5.146, 13.361], [3.859, 2.609, 13.438], [7.575, 4.762, 14.897], [2.224, 4.177, 15.497], [3.624, 8.857, 13.081], [4.4, 8.388, 14.338], [5.135, 3.934, 13.349], [9.176, 6.515, 11.687], [4.245, 5.44, 14.088], [9.038, 5.928, 13.36], [8.68, 8.625, 14.061], [2.442, 4.993, 18.429], [1.433, 4.406, 11.995], [5.008, 9.764, 16.972], [9.175, 10.279, 12.729], [9.232, 4.474, 14.506], [0.634, 7.473, 15.279]]}, "run_times": ["melt and quench of 2 cells with the learned potential PET-MAD, 64 runs (161 atoms): 1,880 to 5,848 s each on 4 vCPUs (AMD EPYC, Intel Xeon).", "r²SCAN relaxation, 127 runs (161 atoms): 128 to 845 s each on 16 vCPUs (AMD EPYC, Intel Xeon).", "HSE06 single point, 4 runs (161 atoms): 317 to 617 s each on 16 vCPUs (AMD EPYC)."]}